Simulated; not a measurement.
{"step": "Si2H6* → 2 SiH3*", "covered_by": "iPr-dad*, 1 in the cell, or 0.6 a nm²", "abbreviations": {"iPr-dad": "1,4-diisopropyl-1,4-diazabutadiene, C8H16N2"}, "face": "NiSi(111)", "about": "Part of a network of reactions for the thermal atomic layer deposition of NiSi on itself. The slab was cut from the crystal at rev-vdW-DF2's lattice (a = 5.156, b = 3.364, c = 5.600 Å), and is 8.2 Å thick, with its lowest 57% of atoms held and Ni and Si outermost. In rev-vdW-DF2 it had the lowest surface energy, by only 1 to 3%, of 39 endings of 9 low-index faces that aren't polar, each in its smallest cell, at chemical potentials midway between those of the film's equilibria with its two neighbouring solids. In rev-vdW-DF2's tests of this slab with Cl, CO and an adatom, a finer k-mesh than the energies' moved an energy of adsorption by up to 0.01 eV (0.8%), a wider cell (where the site was the same) by 0.009 eV (0.7%), and more held layers by 0.03 eV (2.3%), where the percentages are of those energies' mean size.", "method": "Plane-wave PAW DFT in our DFT code. rev-vdW-DF2 made the structures and vibrations, from starts that learned potentials proposed, and r²SCAN+rVV10, optB88-vdW and RPBE are single points on those structures. optB88-vdW is close kin to rev-vdW-DF2, so their agreement shows little. RPBE has no dispersion, so it binds large fragments too weakly, to the slab and to each other. A star marks what is adsorbed. Energies are electronic, with no zero-point energy unless they say so. PET-MAD ran with D3 dispersion. The slab is Ni56Si64, with its lowest 68 atoms held, in a cell of 1.54 nm² by 25 Å, with a dipole correction. Its k-mesh is 2×2 shifted for structures and 3×3 shifted for energies, which are extrapolated from a Gaussian smearing of 0.2 eV. Each energy had a search for lower electronic states. rev-vdW-DF2's also tested for a magnet, and the other methods have spin only where it found one. In a bond or a structure the slab's atoms are marked (s) and the layer's (l), and z is from the slab's highest atom under the layer alone. Atoms count as bonded within 1.22 times the sum of their covalent radii plus 0.1 Å, and hollows of different stacking aren't told apart. Wavenumbers are with the slab held still, so by the reduced mass the stretch of a bond to one of its atoms is too low, by up to about half where that atom is much the lighter. The layer is held still too, so the stretch of a heavy atom's bond to one of its light atoms can be several times too low. The layer's copies are spectators, and whatever the equation names is added to them. Every structure has that same count, which stay whole on the slab but are arranged anew, and its energy is taken against the layer alone, as its own search arranged it, which needn't be the lowest way. What is added can squeeze the spectators into the rest of a small cell, which can cost more than on a wide face at this coverage. Only a metal atom that is added, bare or in a complex, may bond to spectators, and not if one of its ligands is their like. Any other bond to one counts as another species, and so as another step. Whether such a layer would form, or last at a process's temperature, isn't tested here. Each reactant and product is at its lowest found, in a cell of its own with the whole layer. But Si2H6* was sought by landing the free molecule, so a lower form may lie behind a barrier. A path may pass through such a form, and the values still count from the given one.", "the_layer_alone_in_rev-vdW-DF2": {"copies_by_their_bonds": {"C to 1 Si; N to 1 Si (×2)": 1}}, "search": "The learned potential PET-MAD began 18 scans and 40 guesses with the bonds half made, tried tops in 112 further arrangements of the spectators, and refined the lowest. DFT tried 2 of its lowest paths, and a lower one may exist. Moves between sites, of the spectators too, are taken to be faster than the step.", "known_errors": ["Against 15 barriers of small molecules on Ru, Rh, Ir and NiAl, derived from measurements (three are those of functionals that match molecular beams, one of them RPBE), the mean absolute error was 0.41 eV (46% of the mean size) in rev-vdW-DF2, 0.50 (55%) in r²SCAN+rVV10, 0.35 (39%) in optB88-vdW and 0.16 (18%) in RPBE. On average rev-vdW-DF2 put the 7 from the gas 0.56 eV (77%) too low, the 5 splittings on the surface 0.29 eV (31%) too low and the 3 recombinations 0.28 eV (22%) too high. In rev-vdW-DF2, 29 differences between them of over 0.2 eV (0.87 on average) were 58% off, and 86% had the right sign. So rev-vdW-DF2 missed our pass mark (0.2 eV and 25%, with differences under 50% off and 85% right in sign). RPBE met it. Trends between faces are barely tested. No measured case had a halogen, a precursor or a large ligand, or was on Mo or a silicide.", "That check is of clean faces. Among spectators only two values were checked, water's binding among O on Ru and CO's barrier to burning among O on Rh (with 0.44 of a layer, against the measured 0.5), and the mean absolute error was 0.18 eV (20% of the mean size) in rev-vdW-DF2, 0.33 (37%) in r²SCAN+rVV10, 0.18 (21%) in optB88-vdW and 0.27 (30%) in RPBE. These are too few for a pass.", "A lower arrangement may exist. A fragment that is no step's reactant has seldom had such a start.", "Of 161 random states and tops on covered faces, a search twice as long from another seed found one lower by over 0.1 eV for 29 (18%), by 1.12 eV at most, and only a higher one for 25. It found one for 1 of the 2 that had none.", "In 14 random cases with no spin in the narrower cells, VASP's r²SCAN+rVV10 gave the saddles' heights over their two ends within 0.008 eV of this program's on average (1.0% of their mean size), and 0.04 eV at worst."], "outcome": "The top is a saddle that was converged on DFT's forces, with a negative curvature along its mode. DFT relaxations from its two sides gave the structures before and after it. Those could stop at 0.05 eV/Å, so either may be a shelf and no true minimum.", "top_above_the_reactants_eV": {"covered": {"rev-vdW-DF2": 0.47, "r²SCAN+rVV10": 0.48, "optB88-vdW": 0.52, "RPBE": 0.59, "range": "0.12 eV, 23% of their mean size (0.05 eV without RPBE)"}}, "top_above_the_free_molecule_eV": {"covered": {"rev-vdW-DF2": -0.02, "r²SCAN+rVV10": -0.14, "optB88-vdW": 0.14, "RPBE": 1.02, "range": "1.16 eV, 352% of their mean size (0.28 eV without RPBE)", "signs": "differ"}, "clean": {"rev-vdW-DF2": 0.08, "r²SCAN+rVV10": -0.07, "optB88-vdW": 0.28, "RPBE": 1.0}}, "top_above_the_products_eV": {"covered": {"rev-vdW-DF2": 1.92, "r²SCAN+rVV10": 2.0, "optB88-vdW": 2.15, "RPBE": 2.21, "range": "0.29 eV, 14% of their mean size (0.23 eV without RPBE)"}, "clean": {"rev-vdW-DF2": 1.94, "r²SCAN+rVV10": 2.0, "optB88-vdW": 2.19, "RPBE": 2.18}}, "reaction_energy_eV": {"covered": {"rev-vdW-DF2": -1.45, "r²SCAN+rVV10": -1.52, "optB88-vdW": -1.63, "RPBE": -1.62, "range": "0.18 eV, 12% of their mean size (0.18 eV without RPBE)", "signs": "agree"}}, "rise_of_the_top_from_the_clean_face_eV": {"rev-vdW-DF2": -0.1, "r²SCAN+rVV10": -0.07, "optB88-vdW": -0.14, "RPBE": 0.02, "range": "0.16 eV, of values near zero (0.07 eV without RPBE)", "signs": "too near zero to tell"}, "entrance": "PET-MAD pressed the molecule through the layer onto the slab and lifted it off in several ways, and DFT relaxed only the highest point of the lowest one or two, with the height of its centre held and springs that keep its bonds from stretching far, which can raise it. A point whose layer then moved by over 0.8 Å is passed over, so the easiest way in may be lower. It lay 6.2 Å from the slab, and at -0.09 eV against the free molecule in rev-vdW-DF2. So no clear barrier over the gas was seen, but the potential may hide one further in. The layer moved by up to 0.4 Å in that relaxation, so a point further in may lie higher.", "rates": {"about": "By transition-state theory, at kT/h over the highest in free energy of the top and the two sides, with no tunnelling, diffusion or count of equivalent paths. Where two fragments meet, a constant is per site, and is to be multiplied by both coverages. The adsorbate's atoms vibrate harmonically on a rigid slab, with imaginary modes and those under 50 cm⁻¹ raised to that, which understates the entropy of what is loosely bound. They leave out the layer's own vibrations and the entropy of its arrangements.", "°C": [200, 300, 400], "forward": {"rev-vdW-DF2_zero_point_change_to_the_top_eV": -0.05, "rev-vdW-DF2_prefactor_over_the_top_at_300_°C_per_s": "3.3e+12", "log10_rate_constant_per_s": {"rev-vdW-DF2": [8.0, 8.8, 9.4], "r²SCAN+rVV10": [7.9, 8.7, 9.3], "optB88-vdW": [7.5, 8.4, 9.0], "RPBE": [6.7, 7.8, 8.5], "range": [1.3, 1.0, 0.9], "range_without_RPBE": [0.5, 0.4, 0.4]}}, "backward": {"rev-vdW-DF2_zero_point_change_to_the_top_eV": -0.07, "rev-vdW-DF2_prefactor_over_the_top_at_300_°C_per_s": "2.1e+11", "log10_rate_constant_per_s": {"rev-vdW-DF2": [-8.4, -5.0, -2.6], "r²SCAN+rVV10": [-9.2, -5.6, -3.1], "optB88-vdW": [-10.9, -7.0, -4.3], "RPBE": [-11.5, -7.5, -4.8], "range": [3.1, 2.5, 2.2], "range_without_RPBE": [2.5, 2.0, 1.7]}}, "from_the_gas": {"about": "Of an ideal gas that is trapped at every collision, and then either leaves or takes this step, on 15 sites a nm². It assumes a free way to where the path begins, which may be a ready hole in the layer, so the real chance may be orders of magnitude lower.", "collisions_per_site_and_s_at_10_Pa": [10000.0, 9300.0, 8600.0], "log10_chance_per_collision_if_the_way_in_is_free": {"rev-vdW-DF2": [-3.7, -3.8, -3.7], "r²SCAN+rVV10": [-2.5, -2.8, -2.9], "optB88-vdW": [-5.5, -5.2, -5.0], "RPBE": [-14.9, -13.0, -11.6], "range": [12.4, 10.2, 8.7], "range_without_RPBE": [3.0, 2.4, 2.1]}}}, "in_rev-vdW-DF2": {"apart": {"Si2H6*": "Si to 2 Ni and 1 Si; H to 1 Ni (×2)", "SiH3*": "Si to 1 Si"}, "along_the_path": {"before": {"eV_against_the_top_on_the_structures_mesh": -0.48, "parting_Si1–Si5_Å": 2.36, "bonded": "Si to 2 Ni and 1 Si; H to 1 Ni (×2)"}, "top": {"eV_against_the_top_on_the_structures_mesh": 0.0, "parting_Si1–Si5_Å": 2.68, "bonded": "Si to 2 Ni and 2 Si; H to 1 Ni (×2); Si to 1 Si"}, "after": {"eV_against_the_top_on_the_structures_mesh": -1.29, "parting_Si1–Si5_Å": 4.26, "bonded": "Si to 1 Ni and 1 Si; H to 1 Ni; Si to 1 Si"}}, "at_the_top": {"bonds_to_the_slab_Å": {"Si1–Ni(s)": [2.33, 2.44], "Si1–Si(s)": [2.78, 2.78], "H3–Ni(s)": [1.62], "H4–Ni(s)": [1.63], "Si5–Si(s)": [2.51]}, "own_bonds_Å": {"Si1–H2": 1.52, "Si1–H3": 1.66, "Si1–H4": 1.65, "Si1–Si5": 2.68, "Si5–H6": 1.52, "Si5–H7": 1.5, "Si5–H8": 1.51}, "bader_charge_e": -0.15, "bader_charges_e": {"Si1": 1.47, "H2": -0.62, "H3": -0.45, "H4": -0.46, "Si5": 1.85, "H6": -0.64, "H7": -0.65, "H8": -0.65}, "work_function_eV": {"the_layer_alone": 3.88, "with_it": 3.98}, "wavenumbers_cm-1": "148i 69 110 173 180 210 251 386 447 472 501 527 733 834 843 943 1086 1140 1370 1443 1937 1989 2056 2094", "to_the_nearest_spectators_Å": ["H6–H(l) 2.34"], "structure_Å": "Si1 0.00 0.00 1.69; H2 0.59 -1.22 2.37; H3 -1.46 -0.60 1.19; H4 1.37 0.89 1.43; Si5 -1.36 2.23 2.31; H6 -2.40 3.28 1.96; H7 -0.27 2.95 3.04; H8 -2.14 1.40 3.30; Ni(s) -1.15 -0.55 -0.39; Si(s) 0.86 -1.66 -0.37; Si(s) -0.85 1.93 -0.13; Ni(s) 1.22 0.68 -0.18; H(l) -3.87 4.35 3.44"}}, "notes": ["Some of the clean face's values are from a cell of another width.", "In RPBE the reactant lies above the free molecule at this structure, so barriers and rates from that state mean little there."], "doubts": ["Some of these results are doubtful; see the notes after them."], "notes_on_the_results": {"doubts": ["In rev-vdW-DF2 2 of 5 starts of Si2H6* didn't stay as they were. The lowest of those became SiH3SiH2* + H*, 0.88 eV below the given state, which may be short-lived."]}, "run_times": ["a search for a fragment's layers with the learned potential PET-MAD (276 atoms): 7,691 s on 16 vCPUs (AMD EPYC).", "anneals by molecular dynamics, and relaxations with a learned potential, and not DFT (146 atoms): 81 s on one shared H100.", "relaxations with a learned potential, and not DFT (146 atoms): 2 s on one shared H100.", "rev-vdW-DF2 relaxation of a slab in our DFT code, 4 runs (146 atoms): 213 to 655 s each on 16 vCPUs (AMD EPYC).", "rev-vdW-DF2 single point on a slab in our DFT code, with a search for lower electronic states, 4 runs (146 to 154 atoms): 151 to 1,433 s each on 16 vCPUs (AMD EPYC, Intel Xeon).", "a search for a fragment's poses with the learned potential PET-MAD (128 atoms): 842 s on 16 vCPUs (Intel Xeon).", "a search for a step's saddles with the learned potential PET-MAD, 2 runs (128 to 154 atoms): 5,009 to 5,771 s each on 16 vCPUs (AMD EPYC).", "a search for a fragment's poses among spectators with the learned potential PET-MAD (154 atoms): 1,412 s on 16 vCPUs (AMD EPYC).", "rev-vdW-DF2 search for a saddle and its ends in our DFT code, with the learned potential PET-MAD choosing the steps (154 atoms): 2,088 s on 16 vCPUs (Intel Xeon).", "r²SCAN+rVV10 single point on a slab in our DFT code, with a search for lower electronic states, 2 runs (146 to 154 atoms): 288 to 369 s each on 16 vCPUs (AMD EPYC).", "optB88-vdW single point on a slab in our DFT code, with a search for lower electronic states, 2 runs (146 to 154 atoms): 151 to 265 s each on 16 vCPUs (AMD EPYC, Intel Xeon).", "RPBE single point on a slab in our DFT code, with a search for lower electronic states, 2 runs (146 to 154 atoms): 81 to 93 s each on 16 vCPUs (AMD EPYC).", "rev-vdW-DF2 force constants of an adsorbate by finite differences in our DFT code, 2 runs (154 atoms): 566 to 1,038 s each on 16 vCPUs (AMD EPYC, Intel Xeon)."]}